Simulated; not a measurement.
{"formula": "CrNi6In", "space_group": "P4/mmm", "property": "electric field gradients and quadrupole couplings", "method": {"name": "r²SCAN", "program": "our DFT code", "known_error": "In our tests on 74 crystals, none a known magnet or with a U, 83 quadrupole couplings lay typically 10% from the measured ones, but small ones can be far off, and in four salts with nearly degenerate d orbitals Fe's Mössbauer splittings were mostly 1.6 to 3 times too large."}, "notes": ["The gradients are for atoms at rest. Vzz is the tensor's principal value of largest size. A coupling is the size of eQVzz/h, for the isotope's tabulated quadrupole moment Q (Stone, IAEA, INDC(NDS)-0833, 2021). A site's number counts its element's sites in the structure's order.", "Spin–orbit coupling is left out, which can move the gradients at and beside In. In our tests it moved some heavy elements' by next to nothing, and Bi's in Bi₂Se₃ by over half.", "The gradients are those of the magnetic state, whose order, uneven filling of the orbitals or slight distortion can give a site a gradient or an asymmetry that the structure's symmetry forbids. Where it makes a site's atoms differ, the largest is given. An NQR line leaves out the hyperfine field of that order, which would split it.", "The remaining notes are on the crystal's structure and ground state.", "r²SCAN puts the magnetic metals Cr, Fe and Co too low in energy beside many of their compounds, so one that has been made can seem unstable, most of all where that element is among its competing phases.", "r²SCAN can give a metal moments that are too large, or that the real one lacks, and can choose the wrong order."], "caution": "Some of these results are doubtful; see the notes after them.", "values": {"sites": {"Cr": {"Vzz_1e21_V_per_m2": 0.35, "asymmetry": 0.0, "isotope": "53Cr", "quadrupole_coupling_size_MHz": 1.28, "highest_NQR_line_MHz": 0.64}, "Ni1": {"Vzz_1e21_V_per_m2": -2.6, "asymmetry": 0.0, "isotope": "61Ni", "quadrupole_coupling_size_MHz": 10.2, "highest_NQR_line_MHz": 5.09}, "Ni2": {"Vzz_1e21_V_per_m2": -1.36, "asymmetry": 0.0, "isotope": "61Ni", "quadrupole_coupling_size_MHz": 5.34, "highest_NQR_line_MHz": 2.67}, "Ni3": {"Vzz_1e21_V_per_m2": -2.77, "asymmetry": 0.34, "isotope": "61Ni", "quadrupole_coupling_size_MHz": 10.9, "highest_NQR_line_MHz": 5.54}, "In": {"Vzz_1e21_V_per_m2": 1.12, "asymmetry": 0.0, "Vzz_axis": "along c", "isotope": "115In", "quadrupole_coupling_size_MHz": 20.9, "highest_NQR_line_MHz": 3.48}}}, "structure": {"cell": {"a": 3.611, "c": 7.206}, "sites": [["Cr", "1a", 0, 0, 0], ["Ni", "1c", 0.5, 0.5, 0], ["Ni", "1d", 0.5, 0.5, 0.5], ["Ni", "4i", 0, 0.5, 0.2339], ["In", "1b", 0, 0, 0.5]], "relaxed_in": "r²SCAN", "starting_structure": "a calculated one, made by putting other elements into a structure from the Materials Project or the Crystallography Open Database and relaxing it with the learned potential PET-OMat"}, "ground_state": {"method": "r²SCAN", "program": "our DFT code", "energy_above_hull_meV_per_atom": 48, "magnetic_order": "ferrimagnetic", "kind_of_order_is_decided_in_this_method": false}, "notes_on_the_results": {"notes": ["By Löwdin's projections, In's p orbital along the axis of Vzz holds 0.92 electrons, and the two across it 0.86 each on average. These counts move charge from anions to cations, so they compare only between sites with like neighbours, and to about 0.03 electron. In our tests an imbalance of under 0.2 electron followed the gradient poorly.", "The gradient at Ni1, Ni2 and Ni3 is less sure than the known error says. In our repeats of gradients over 0.3 × 10²¹ V/m² that passed our other checks, our DFT code's and VASP's sizes differed by over a quarter at 17 of 48 sites of Ni and 12 of 44 of Ir, against 4% of all others.", "At Cr, Ni1, Ni2 and Ni3, a coarser mesh of k-points may change the gradient by up to a quarter, or by 0.04 × 10²¹ V/m² where it is small.", "The remaining notes are on the crystal's structure and ground state.", "The magnetic order is undecided, since the lowest states are too close to rank with confidence."]}, "run_times": {"this_property": ["Our DFT code, r²SCAN single point with electric field gradients, 2 runs (8 atoms, spin-polarised): 58 s (1,960 k-points) and 2.0 min (4,096 k-points) on 16 vCPUs (AMD EPYC).", "Our DFT code, r²SCAN single point (8 atoms, 1,024 k-points, spin-polarised): 2.4 min on 4 vCPUs (AMD EPYC).", "Together these used 57 vCPU-minutes."]}}